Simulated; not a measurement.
{"formula": "C2H6CdCl2N10", "space_group": "P2_1/c", "property": "refractive index and optical absorption", "method": {"name": "r²SCAN+rVV10 by independent particles, moved to HSE06's gap, without excitons, local fields, phonons or spin–orbit coupling", "program": "dft", "known_error": "In our tests on 54 crystals with direct gaps over 1.2 eV, it missed the refractive index measured below the gap by 3% on average, while Abbe numbers were about a quarter too high, and absorption near the edge was often only half the measured."}, "notes": ["Local fields would lower the index and the absorption most for light polarised perpendicular to its chains.", "The onsets rest on HSE06's gap, which is too narrow in such halides, and leave out excitons, which lower a real edge and so take back part of that error. In our tests on five, that gap lay from 1.5 eV under the measured edge of absorption to 0.3 above it.", "The remaining notes are on the crystal's structure and ground state.", "The gap in r²SCAN+rVV10 is typically 20 to 30% too narrow, by our tests."], "values": {"refractive_index_at_long_wavelengths": 1.74, "electronic_permittivity": 3.02, "refractive_index_at_589_nm": 1.76, "refractive_index_at_589_nm_by_polarisation": {"at 27° from a": 1.59, "along b": 1.84, "at 47° from c": 1.85}, "birefringence_at_long_wavelengths": 0.252, "birefringence_at_589_nm": 0.265, "abbe_number": 40, "onset_of_direct_absorption_at_1_per_μm_eV": 5.44, "onset_above_band_gap_eV": 0.08, "onset_of_direct_absorption_at_10_per_μm_eV": 5.46, "direct_absorption_at_589_nm_per_μm": 0, "efficiency_of_an_ideal_solar_cell_0.5_μm_thick_by_direct_absorption_percent": 0.0}, "structure": {"cell": {"a": 3.677, "b": 16.518, "c": 8.301, "beta": 109.66}, "sites": [["Cd", "2a", 0, 0, 0], ["C", "4e", 0.3795, 0.1544, 0.2846], ["N", "4e", 0.0522, 0.6924, 0.4497], ["N", "4e", 0.0858, 0.2421, 0.6301], ["N", "4e", 0.1182, 0.1266, 0.1396], ["N", "4e", 0.3577, 0.236, 0.2779], ["N", "4e", 0.3954, 0.6101, 0.0866], ["H", "4e", 0.1902, 0.6378, -0.0118], ["H", "4e", 0.3564, 0.5514, 0.1126], ["H", "4e", 0.5283, 0.2218, 0.8617], ["Cl", "4e", 0.3407, 0.0552, 0.7906]], "relaxed_in": "r²SCAN+rVV10", "starting_structure": "a measured one from the Crystallography Open Database"}, "ground_state": {"method": "r²SCAN+rVV10", "program": "dft", "energy_above_hull_meV_per_atom": 198, "magnetic_order": "none"}, "notes_on_the_results": {"notes": ["Every transition is moved up by 1.11 eV, which makes the least direct gap 5.44 eV, as in HSE06. The band gap in HSE06 is 5.36 eV, and without phonons nothing is absorbed between the two.", "The transition across r²SCAN+rVV10's least direct gap, at Γ, is weak: its Kane energy 2|p|²/m is 0.16 eV, as a mean over polarisations. Several states lie at each end, and the Kane energy is summed over those at one end. The first transition at that point whose mean Kane energy is 1 eV or more lies 0.54 eV higher. But absorption is strong just above that gap, so the transition across the least direct gap doesn't describe the edge.", "Some polarisation reaches 1 per μm at 5.44 eV, and at 5.52 eV all of them do, a spread of 0.08 eV. The first polarisation lies along b and the last at 31° from a, 90° apart.", "Up to 12 eV, the mean ε₂, smoothed, has peaks of 2.2 at 5.6 eV, 4.3 at 7.4 eV, 2.9 at 7.9 eV and 3.3 at 9.5 eV."]}, "run_times": {"this_property": ["HSE06 single point with band energies (42 atoms, 10 k-points, bands at 10 k-points): 61 s on 16 vCPUs (AMD EPYC).", "r²SCAN+rVV10 single point with independent-particle optics, 2 runs (42 atoms, 36 k-points): 26 s (1 k-point for the optics, 67 empty bands) and 4.0 min (110 empty bands) on 16 vCPUs (AMD EPYC).", "Together these used 87 vCPU-minutes."]}}